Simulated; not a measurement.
{"film": "amorphous In–Ga–Zn oxide (In:Ga:Zn = 1:4:1)", "defect": "an oxygen vacancy", "method": "Plane-wave PAW DFT in VASP 6.6.1, with the potentials In_d, Ga_d_GW, Zn, O and H, at 450 eV, in a periodic amorphous cell of about 72 metal atoms, made self-consistent at the one k-point (¼, ¼, ¼). Each run begins with a rough one in PBEsol, which in a charged cell gives a BRMIX warning, as it starts from neutral atoms. Every run is a single point at a structure that r²SCAN relaxed in our DFT code, in a cell that a learned potential had quenched. A defect's structure is a minimum from a search about one site. It needn't be the lowest there, nor its charge the stable one. The cell has one defect for about 100 O, and a uniform background cancels any charge. Its O are matched to the perfect film's by the least movement, which also names any vacant site, and a distance from the defect is from the nearest of that site and its H. r²SCAN and LAK are meta-GGAs, and HSE06 is a screened hybrid. A quadrupole coupling, as NMR sees it, is C_Q = eQV_zz/h, where V_zz is the largest principal value in size of the electric field gradient at the nucleus, with the atoms at rest and no spin. η is that tensor's asymmetry, from 0 to 1, and near 1 the sign of C_Q means little. Q is 2.85783 for ²H, −25.58 for ¹⁷O, 772 for ¹¹⁵In, 107 for ⁷¹Ga and 122 for ⁶⁷Zn, in mb (Pyykkö, Mol. Phys. 116, 1328, 2018), the last good to 8%. The cores are frozen, so their polarisation is left out. The atoms described are any H, any hydroxyl's O, the nearest metal to any H on metal and, where electrons are trapped, the nearby metal or pair of metals whose spheres gain most s electrons in r²SCAN. Beside an H, those must also match the metals that hold the electrons in our DFT code. If that leaves no O or no metal, the most changed one is added, which is that within 4 Å whose 1s level the defect moves most, up or down. In, Ga and Zn count as bonded to O within 2.65, 2.35 and 2.5 Å, and to H within 2.45, 2.2 and 2.25, and H to O within 1.3.", "film's_making": "The film is modelled by 8 cubic, periodic and stoichiometric cells of 174 atoms, with no surface and no hydrogen of their own. A learned potential cooled each from a melt, at 10 K/ps from 1,900 to 700 K, at no pressure. r²SCAN relaxed the cells to zero pressure, though a cube keeps a shear stress of about 1 GPa, and aged them: it put a vacancy (neutral, and +2) or a proton at each O, or a hydride beside each metal atom, relaxed, undid that and relaxed again, and kept any form that was over 0.04 eV lower with no O–O or metal–metal bond. A wider search can still find lower ones. A sputtered or ALD film isn't made so, and its structure may differ.", "known_errors": "Against PySCF's r²SCAN with all electrons in 11 small molecules, the gradients at In, Ga and Zn were on average 10 to 12% too small with the usual potentials, and 2 to 4% with semicore ones, which free the next s and p shells. With either they were about 4% too small at O, and 3% too large at H. In four cells of amorphous InGaZnO₄, semicore potentials raised In's by 10%, Ga's by 9% and Zn's by 4%. No value here is corrected for that. In five defects' cells with the usual potentials, a cutoff of 600 eV or four k-points moved an element's in r²SCAN by under 1% on average. No larger cell was tried, and no second code has repeated a film.", "lab_check": "Against seven measured couplings of Zn, Ga and O in crystalline oxides and hydroxides, r²SCAN's median miss was 20%, which misses our bar of 15%, LAK's 20% and HSE06's 18%. r²SCAN's were 20 to 26% too small at three Ga, 43% at the one Zn, and up to 17% too large at three O. With semicore potentials, which we tried afterwards, its median miss was 18%. We found none at In or H, or in a film.", "series": "Quadrupole couplings: oxygen vacancies in amorphous In–Ga–Zn oxide (In:Ga:Zn = 1:4:1)", "cell": {"name": "cell 1, site 108", "atoms_with_no_defect": "In12 Ga48 Zn12 O102", "side_Å": 12.91, "film's_density_g/cm³": 5.53}, "charge": "0", "metals_about_the_vacant_site_in_the_perfect_film": "InGa2", "atoms_within_4_Å_of_the_defect_or_described_below,_by_their_numbers_in_this_cell,_xyz_in_Å": "the vacant site: 0.00 0.00 0.00; Ga 34: -0.63 -0.71 -1.25; Ga 24: 1.18 1.10 -0.61; In 5: 1.11 -1.28 1.08; O 128: -0.46 2.51 -0.63; O 158: 2.67 -0.19 -0.61; O 171: -1.95 0.32 -1.96; O 107: -1.27 -2.41 -0.79; O 106: 0.74 -1.01 -2.55; Ga 30: -2.17 1.81 -0.89; O 121: 1.98 2.12 0.79; O 75: -0.47 -2.17 2.03; Ga 38: 2.32 -1.62 -1.73; O 83: 1.53 1.93 -2.23; O 126: 1.91 -0.17 2.76; O 100: -2.99 1.35 0.79; O 156: 1.60 -2.97 -0.59; Ga 56: -1.87 -2.76 0.94; Zn 69: 0.20 3.68 0.73; O 137: -1.35 0.64 3.47; Ga 43: 2.92 1.24 2.16; O 123: -3.06 -1.62 1.81; Ga 47: -2.40 1.80 2.57", "nuclei": [{"nucleus": "¹⁷O of atom 171", "is": "the most changed O within 4 Å", "neighbours_(and_how_many_O_each_metal_has)": "Ga at 1.82 Å (3 O), Ga at 1.84 Å (4 O)", "from_the_defect_Å": 2.78, "in_the_perfect_film": "Ga at 1.80 Å (4 O), Ga at 1.86 Å (4 O), In at 2.50 Å (6 O)", "moved_from_there_Å": 0.17, "in_the_perfect_film_in_r²SCAN": {"C_Q_MHz": 5.32, "η": 0.35}, "C_Q_MHz": {"r²SCAN": 5.39, "LAK": 5.08, "HSE06": 5.58}, "η": {"r²SCAN": 0.23, "LAK": 0.23, "HSE06": 0.24}}, {"nucleus": "⁷¹Ga of atom 34", "is": "a metal with a share of the trapped electrons", "neighbours": "O at 1.82, 1.88 and 1.91 Å; nearest metal Ga at 2.63 Å", "from_the_defect_Å": 1.57, "in_the_perfect_film": "O at 1.80, 1.85, 1.86 and 1.88 Å; nearest metal Ga at 3.00 Å", "moved_from_there_Å": 0.31, "s_electrons_gained_in_r²SCAN": 0.06, "in_the_perfect_film_in_r²SCAN": {"C_Q_MHz": -17.6, "η": 0.58}, "C_Q_MHz": {"r²SCAN": 15.4, "LAK": 15.3, "HSE06": -16.1}, "η": {"r²SCAN": 1.0, "LAK": 0.97, "HSE06": 0.98}}], "other_atoms_within_4_Å": {"columns": "the atom (and its neighbours), its distance from the defect in Å, C_Q in MHz in the perfect film in r²SCAN, the same here in r²SCAN, LAK and HSE06, and η here in r²SCAN", "rows": ["Ga 24 (4 O, was 5 O) 1.72 -15.2 -7.7 -8.4 -8.0 0.72", "In 5 (5 O) 2.01 -224 -175 -174 -181 0.93", "O 128 (InGa2Zn) 2.63 -3.40 -2.73 -2.58 -2.87 0.30", "O 158 (In2Ga2, was InGa2) 2.74 -3.48 -3.12 -3.03 -3.21 0.49", "O 107 (InGa2) 2.84 5.81 5.49 5.21 5.65 0.21", "O 106 (Ga3) 2.84 4.94 4.96 4.66 5.09 0.35", "Ga 30 (4 O) 2.96 10.2 12.8 12.9 13.4 0.81", "O 121 (InGa2Zn) 3.00 -3.56 -3.27 -3.12 -3.39 0.69", "O 75 (In2Ga) 3.01 4.26 4.33 3.97 4.56 0.58", "Ga 38 (4 O) 3.32 -17.3 -17.3 -17.4 -18.1 0.41", "O 83 (InGa2) 3.33 4.90 5.00 4.62 5.25 0.47", "O 126 (InGa2) 3.36 4.06 4.09 3.87 4.19 0.37", "O 100 (Ga3) 3.38 6.56 6.33 5.88 6.57 0.17", "O 156 (In2Ga2) 3.42 2.39 2.31 -2.23 2.40 0.94", "Ga 56 (5 O) 3.47 -9.7 -8.9 -9.0 -9.2 0.54", "Zn 69 (5 O) 3.76 -24.1 -26.5 -27.0 -27.2 0.93", "O 137 (InGa2) 3.78 5.47 5.30 4.88 5.54 0.72", "Ga 43 (4 O) 3.84 13.4 13.3 13.4 13.8 0.94", "O 123 (InGa2) 3.90 -2.17 -2.23 -2.08 -2.36 0.94", "Ga 47 (4 O) 3.95 18.0 17.7 17.7 18.5 0.69"]}, "run_times": ["r²SCAN ground state, with core levels and field gradients, in VASP, 2 runs (173 to 174 atoms): 453 to 916 s each on 16 vCPUs (AMD EPYC).", "LAK ground state, with core levels and field gradients, in VASP (173 atoms): 973 s on 16 vCPUs (Intel Xeon).", "HSE06 ground state, with core levels and field gradients, in VASP (173 atoms): 3,348 s on 16 vCPUs (AMD EPYC)."]}